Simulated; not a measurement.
{"formula": "Sr6Pt2Ag", "space_group": "P-31m", "property": "optical response and colour of a metal", "method": {"name": "r²SCAN", "program": "dft", "known_error": "In our tests on 21 metals, its reflectance near 633 nm missed the measured one by 4 percentage points in the median, but by 19 to 28 in copper, TiN and AuAl₂, and in an earlier test by 38 in VN."}, "notes": ["The spectrum is that of independent particles, without local fields or spin–orbit coupling. The free electrons' damping isn't calculated, but taken as 0.1 eV. The transitions between bands are smeared by 0.1 eV, and their lifetimes, which would smooth peaks and dips, are left out.", "A reflectance is a flat surface's at normal incidence, and the colour is that of its mirror reflection in daylight. They and ε are means over polarisations. The film is free-standing and has that mean ε, and the sunlight is AM1.5G. The sphere is far smaller than the wavelength, and a value for a range is a mean over photon energy.", "The lowest plasmon is taken as the first energy at which ε₁ rises through zero with an ε₂ under 2, or under 5 if that zero is sharp. The strongest peak of energy loss can lie far higher. Over 8 eV ε₁ often grazes zero, so the plasmon can be many eV wide, and another zero could have counted. Its energy hasn't been tested against measurement."], "structure": {"cell": {"a": 7.573, "c": 7.215}, "sites": [["Sr", "6k", 0.3454, 0, 0.2348], ["Pt", "2c", "1/3", "2/3", 0], ["Ag", "1b", 0, 0, 0.5]], "relaxed_in": "r²SCAN", "starting_structure": "a calculated one from the Alexandria database"}, "values": {"unscreened_plasma_energy_of_free_electrons_eV": 2.35, "least_unscreened_plasma_energy_over_polarisations_eV": 1.99, "polarisation_of_plasmon_and_onset": "across c", "lowest_plasmon_eV": 9.7, "interband_onset_eV": null, "reflectance_percent": {"450 nm": 35, "550 nm": 66, "633 nm": 65, "650 nm": 64}, "permittivity_at_633_nm": {"ε1": -8.4, "ε2": 9.5}, "interband_ε2": {"0.5 eV": 38, "0.75 eV": 30, "1 eV": 28, "1.25 eV": 21, "1.5 eV": 18, "2 eV": 8.6, "3 eV": 3.4, "5 eV": 2.6}, "plasmonic_quality_−ε1/ε2_at_633_nm": 0.88, "colour_CIELAB": {"L*": 84, "a*": -8, "b*": 28, "C*": 29}, "sunlight_absorbed_by_an_opaque_piece_percent": 43, "daylight_through_a_10_nm_film_percent": 55, "width_of_hyperbolic_range_eV": 0.0, "absorption_of_a_small_sphere_in_water_um2_per_um3": {"400 to 700 nm": 47, "700 to 1350 nm": 7.3}, "mean_interband_ε2_from_800_to_2500_nm": 27}, "ground_state": {"method": "r²SCAN", "program": "dft", "energy_above_hull_meV_per_atom": 38, "magnetic_order": "none"}, "notes_on_the_results": {"notes": ["The free electrons' plasma energy is 2.35 eV (2.5 across c and 2.0 along c). The plasmon is given for light polarised across c, where the crystal conducts best. That polarisation's ε₁ first rises through zero at 0.84 eV, but with an ε₂ of 26 that is too damped to count as a plasmon. The lowest zero that is sharp, or has little loss, is the plasmon at 9.70 eV. By axis, the lowest plasmons are: none under 8 eV (a zero at 0.84 eV is too damped) across c and 6.09 eV (a zero at 0.27 eV is too damped) along c.", "Up to 8 eV, the mean ε₂ of the transitions between bands has a local peak of 4.1 at 3.4 eV. For light polarised across c, the ε₂ of the transitions between bands is already over 1 at 0.3 eV, the lowest energy that is looked at, so no onset is given. A clear window, in which it stays under 1 just above the plasmon, is looked for only where the plasmon lies under 5 eV.", "At 633 nm, depending on the polarisation, it reflects 64% across c and 67% along c, a contrast of 3 points.", "Between 0.5 and 5 eV, a small sphere of it in water absorbs with its most prominent peak at 2.48 eV, where its cross-section for each volume is 88 μm² per μm³ and ε is −3.9 + 2.8i for the polarisation that absorbs most. The sphere's plasmon needs ε₁ near −3.5 and a small ε₂.", "From 4.09 eV to 4.72 eV, ε₁ is negative for one polarisation and positive for another, and that is the widest of several such stretches. But to count as hyperbolic it has to be larger in size than ε₂ in both, and no such range is 0.05 eV wide. Within that stretch it comes nearest at 4.55 eV, where ε is −0.48 + 3.3i across c and 0.59 + 3.9i along c."]}, "run_times": {"this_property": ["r²SCAN single point with independent-particle optics (9 atoms, 6×6×6 k-mesh, 192 bands, k·p interpolation between the k-points): 2.2 min on 4 vCPUs (AMD EPYC)."]}}